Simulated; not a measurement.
{"material": "amorphous Zr₆₁Ti₃₉ oxide", "family": "optical oxide films and glasses", "design": {"base": "Zr", "second": "Ti", "second_percent": 39, "third": null, "third_percent": 0, "fourth": null, "fourth_percent": 0}, "nominal_atomic_percent": {"O": 66.67, "Ti": 13.0, "Zr": 20.33}, "method": "The learned potential PET-MAD-S 1.6 cooled 6 melts of about 100 atoms (starting temperature 3600 to 4300 K) at 78 to 94 K/ps, with its pressure corrected to DFT's, to 45% of their starting temperature, and then to 300 K in a few ps. r²SCAN+rVV10 then relaxed each glass's atoms and volume at 0 K. Springs kept the hot anions from pairing. So fast a quench leaves more disorder than a real glass has, and the composition may really crystallise or unmix. VASP then calculated the cells in r²SCAN+rVV10 at one k-point, without spin. A cell counts as relaxed if no force is over 0.15 eV/Å. A learned potential proposes how the ions follow a strain or a field, and directions in which it slides are pinned. That can leave one cell's modulus a fifth too high. The moduli are Voigt's averages, an upper bound. Neighbours are counted within 1.32 times the cation's usual distance to its three nearest anions, and their means are over the cations. The mean bond length averages each kind of bond's median. The formation energy is from the elements' crystals and molecules, whose runs had their own cutoff and k-meshes, with no correction. The electrons' responses are plain r²SCAN's. The spectrum is of independent electrons on a finer mesh, with the empty bands raised by HSE06's shift. Tauc's line is fitted where α is 30,000 to 200,000 per cm, and no gap is given where it ends well below the cells' lowest transitions. The index is at 633 nm, from ε∞ in a finite field, with that spectrum's dispersion.", "check_against_measurements": {"summary": "Against measurements on dense films and bulk glasses of oxides and oxynitrides, this method's mean error, and its root-mean-square error in a change, were: density 1% low and 5% (45 cases); Young's modulus 18% low and 21% (29 cases); index 1% high and 3% (34 cases); dielectric constant κ 3% low and 37% (76 cases); Tauc gap 13% low and 23% (31 cases, and 1 with no value). Over amorphous materials of all sorts, they were 1% high and 2% for 50 bond lengths, and 1% high and 13% for 53 coordination numbers. No formation energy or thermal conductivity was compared.", "properties": {"density": {"bar": "met", "least_change_taken_as_resolved": "12%"}, "Young's modulus": {"bar": "missed, with an error in a change of 21% (23% among films), against a bar of 11% and 64% for predicting no change", "least_change_taken_as_resolved": "26%"}, "refractive index": {"bar": "missed, with an error in a change of 4.1% among films, against a bar of 3.5% and 19% for predicting no change", "least_change_taken_as_resolved": "7%"}, "dielectric constant κ": {"bar": "missed, with an error in a change of 37% (45% among films), against a bar of 15% and 90% for predicting no change", "least_change_taken_as_resolved": "57%"}, "Tauc gap": {"bar": "missed, with an error in a change of 23%, against a bar of 9% and 39% for predicting no change", "least_change_taken_as_resolved": "26%"}, "mean bond length": {"bar": "missed, with an error in a change of 2.7% among films, against a bar of 2% and 22% for predicting no change", "least_change_taken_as_resolved": "4%"}, "mean coordination number": {"bar": "missed, with an error in a change of 13% (15% among films), against a bar of 10% and 69% for predicting no change", "least_change_taken_as_resolved": "17%"}}}, "known_limit": "In the comparison with measurements, five of nine films with much La or Zr had a calculated κ of 1.6 to 1.8 times the measured one, though two of LaLuO₃ had a third too little. So a rise in κ that comes from adding either may not be real.", "density_g_per_cm3": {"mean": 4.986, "standard_error": 0.052, "cells": 6}, "youngs_modulus_gpa": {"mean": 143.401, "standard_error": 3.377, "cells": 6}, "refractive_index": {"mean": 2.279, "standard_error": 0.015, "cells": 4}, "static_dielectric_constant": {"mean": 25.044, "standard_error": 0.858, "cells": 4}, "tauc_gap_ev": {"mean": 4.299, "standard_error": 0.056, "cells": 4}, "mean_coordination": {"mean": 6.31, "standard_error": 0.08, "cells": 6}, "mean_bond_length_angstrom": {"mean": 2.07, "standard_error": 0.003, "cells": 6}, "formation_energy_ev_per_atom": {"mean": -3.526, "standard_error": 0.006, "cells": 6}, "reuss_lower_bound_on_youngs_modulus_gpa": 134.53, "neighbours": {"O": {"Ti": {"number": 1.072, "median_distance_angstrom": 1.926}, "Zr": {"number": 2.082, "median_distance_angstrom": 2.143}}, "Ti": {"O": {"number": 5.5, "median_distance_angstrom": 1.926}}, "Zr": {"O": {"number": 6.828, "median_distance_angstrom": 2.143}}}, "spectrum": {"note": "Near and below the gap it includes the defect states that so fast a quench leaves.", "photon_energy_ev": [3.3, 3.8, 4.3, 4.8, 5.3, 5.8, 6.3, 6.8, 7.3], "epsilon_2": [0.0, 0.0, 0.05, 0.694, 2.531, 3.846, 4.637, 5.27, 5.731]}, "notes_on_the_results": {"remarks": ["HSE06's highest filled and lowest empty levels at Γ, which may be a defect's, lie 4.14, 4.42, 4.29, 3.83 eV apart in the cells. It puts the six levels on each side of the gap 1.21 eV further apart, on average, than r²SCAN does.", "Tauc's line is fitted to the cells' mean r²SCAN spectrum of independent electrons, raised by that much, where α is 30,000 to 200,000 cm⁻¹. α first reaches 10,000 cm⁻¹ at 4.45 eV and 100,000 cm⁻¹ at 5.00 eV.", "The cells' own indices are 2.254, 2.311, 2.298, 2.253, and those cells' mean density is 4.946 g/cm³."]}, "run_times": ["melt and quench on the learned potential PET-MAD-S 1.6, 6 runs (99 to 102 atoms): 6,773 to 9,189 s each on 4 vCPUs (AMD EPYC).", "r²SCAN+rVV10 relaxation in VASP, 6 runs (99 to 102 atoms): 371 to 1,358 s each on 16 vCPUs (AMD EPYC, Intel Xeon).", "r²SCAN response to a field in VASP, 4 runs (99 to 102 atoms): 1,044 to 1,435 s each on 16 vCPUs (Intel Xeon).", "r²SCAN+rVV10 force constants in VASP, 4 runs (99 to 102 atoms): 698 to 1,216 s each on 16 vCPUs (AMD EPYC, Intel Xeon).", "r²SCAN+rVV10 elastic constants in VASP, 6 runs (99 to 102 atoms): 829 to 1,401 s each on 16 vCPUs (AMD EPYC, Intel Xeon).", "HSE06 levels in VASP, 4 runs (99 to 102 atoms): 187 to 759 s each on 16 vCPUs (AMD EPYC, Intel Xeon).", "r²SCAN optical spectrum in VASP, 4 runs (99 to 102 atoms): 704 to 1,151 s each on 16 vCPUs (AMD EPYC, Intel Xeon)."]}